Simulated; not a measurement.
{"formula": "Cs2CoRhS4", "space_group": "Fddd", "property": "band gap", "method": {"name": "HSE06, without phonons or spin–orbit coupling", "program": "dft", "known_error": "In our tests on 44 magnetic insulators of 3d metals, HSE06 missed the measured gap, mostly an edge of absorption, by 0.7 eV on average, and was usually too wide."}, "notes": ["Whether the gap is direct is judged in the zone of the magnetic cell, which is twice as large as the crystal's primitive cell and folds its bands.", "HSE06 can open a false gap in a magnetic chalcogenide, pnictide or intermetallic compound of V, Cr, Fe, Co or Ni that is really a metal, or make a real gap far too wide: in one of our tests three times the measured one.", "The remaining notes are on the crystal's structure and ground state.", "r²SCAN's large moments can open a gap in a chalcogenide or pnictide of Fe, Co or Ni that is really a metal, as FeSe is, though a real gap may also be over twice as wide.", "r²SCAN+rVV10 can choose the wrong magnetic order, or give one to a crystal that really has none."], "caution": "Some of these results are doubtful; see the notes after them.", "values": {"band_gap_eV": 0.91, "gap_type": "indirect", "least_direct_gap_eV": 1.13}, "structure": {"origin_choice": 2, "cell": {"a": 5.513, "b": 13.747, "c": 23.647}, "sites": [["Cs", "16g", 0.125, 0.125, 0.4462], ["Co", "8a", 0.125, 0.125, 0.125], ["Rh", "8b", 0.125, 0.125, 0.625], ["S", "32h", 0.1168, 0.2851, 0.3227]], "relaxed_in": "r²SCAN+rVV10", "starting_structure": "a calculated one from the Alexandria database"}, "ground_state": {"method": "r²SCAN+rVV10", "program": "dft", "energy_above_hull_meV_per_atom": 95, "band_gap_eV": 0.3, "magnetic_order": "antiferromagnetic"}, "notes_on_the_results": {"notes": ["HSE06's state is the lower of two that were found with the d or f orbitals filled differently, by 20 meV per atom."]}, "run_times": {"this_property": ["HSE06 single point with band energies, 2 runs (32 atoms, 10 k-points, bands at 7 k-points, spin-polarised): 2.0 to 4.0 min each on 32 vCPUs (Intel Xeon).", "PBEsol+U single point, 2 runs (32 atoms, 6 k-points, spin-polarised): 36 to 51 s each on 4 vCPUs (Intel Xeon).", "PBEsol+U search for the lowest filling of the orbitals (32 atoms, 6 k-points, spin-polarised, light settings): 9.7 min on 4 vCPUs (Intel Xeon).", "Together these used 3.9 vCPU-hours."]}}